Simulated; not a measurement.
{"formula": "Ca2Ag17", "space_group": "R-3m", "property": "plasma frequency and Fermi velocity", "method": {"name": "r²SCAN", "program": "The DFT code and BoltzTraP2 26.3.1", "known_error": "In our tests on 28 metals, its plasma frequencies missed the measured ones by 13% in the median and were mostly too high, most of all in the magnets Fe and FeSn, at 1.7 and 2.6 times the measured."}, "notes": ["BoltzTraP2 interpolated the bands from 10066 irreducible k-points. The sums over the Fermi surface are at 300 K, without spin–orbit coupling. The plasma frequency is Drude's, unscreened. All electrons are taken to have one mean free path λ, which isn't calculated. Correlations that make electrons heavier are left out."], "values": {"plasma_frequency_eV": 5.77, "rms_fermi_velocity_1e5_m_per_s": 9.21, "resistivity_times_mean_free_path_1e-16_ohm_m2": 14.3, "lowest_plasma_frequency_eV": 5.53, "highest_plasma_frequency_eV": 6.22, "resistivity_times_mean_free_path_along_best_axis_1e-16_ohm_m2": 12.9, "resistivity_times_mean_free_path_along_worst_axis_1e-16_ohm_m2": 15.1}, "structure": {"cell": {"a": 9.553, "c": 14.081}, "sites": [["Ca", "6c", 0, 0, 0.3403], ["Ag", "6c", 0, 0, 0.099], ["Ag", "9d", 0.5, 0, 0.5], ["Ag", "18f", 0.3021, 0, 0], ["Ag", "18h", 0.1656, 0.8344, 0.4858]], "relaxed_in": "r²SCAN", "starting_structure": "a calculated one from the Alexandria database"}, "ground_state": {"method": "r²SCAN", "program": "dft", "energy_above_hull_meV_per_atom": 18, "magnetic_order": "none"}, "notes_on_the_results": {"notes": ["The plasma frequency is 5.53 eV in the ab plane and 6.22 along c, with a root mean square of 5.77. On their own k-mesh, these sums have 0.29 states per eV and atom at the Fermi level.", "The resistivity times λ is 15.1 × 10⁻¹⁶ Ω m² in the ab plane and 12.9 along c, with a harmonic mean of 14.3."]}, "run_times": {"this_property": ["r²SCAN single point with band energies, 44 runs (19 atoms, 112 k-points): from 16 s (bands at 31 k-points) to 3.7 min (bands at 457 k-points) on 16 vCPUs, summing to 86 min.", "BoltzTraP2, band interpolation and Boltzmann transport, 5 runs (19 atoms, 7 bands): from 5 s (31 irreducible k-points) to 17 s (1,243 irreducible k-points) on 4 vCPUs (AMD EPYC), summing to 43 s.", "BoltzTraP2, band interpolation and Boltzmann transport, 2 runs (19 atoms, 7 bands): 48 s (3,560 irreducible k-points) and 7.0 min (10,066 irreducible k-points) on 32 vCPUs (AMD EPYC).", "Together these used 27 vCPU-hours."]}}